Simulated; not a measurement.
{"formula": "Li2GdYF8", "space_group": "I-4", "property": "Mössbauer parameters", "of": {"nucleus": "155Gd"}, "method": {"name": "r²SCAN", "program": "dft", "known_error": "In our tests its isomer shifts missed 17 measured ones by 0.02 mm/s on average, of a range of 0.7."}, "notes": ["The parameters are for atoms at rest. Velocities are for the γ ray of 86.5 keV. The coupling is eQVzz, for the ground level's tabulated quadrupole moment Q of +1270 mb (Stone, IAEA, INDC(NDS)-0833, 2021).", "The isomer shift is against a source in SmPd₃, from the density at the nucleus by a straight line that is fitted to the measured shifts of 17 sites. Thirteen of those sites are in closely related silicides, and none is in an oxide. In our tests on three metals, Vzz was 0.4 to 1.6 times the measured one.", "Spin–orbit coupling is left out, which can move the gradients at and beside Gd. In our tests it moved some heavy elements' by next to nothing, and Bi's in Bi₂Se₃ by over half.", "The gradients are those of the magnetic state, whose order, uneven filling of the orbitals or slight distortion can give a site a gradient or an asymmetry that the structure's symmetry forbids.", "The remaining notes are on the crystal's structure and ground state.", "The gap of a halide in r²SCAN is typically 25 to 35% too narrow, by our tests.", "r²SCAN can choose the wrong magnetic order, or give one to a crystal that really has none."], "caution": "The crystal's structure or ground state is in some doubt; see the notes after the results.", "values": {"sites": {"Gd": {"isomer_shift_mm_per_s": 0.6, "quadrupole_coupling_mm_per_s": -3.17, "Vzz_1e21_V_per_m2": -7.19, "asymmetry": 0, "Vzz_axis": "along c"}}}, "structure": {"cell": {"a": 5.183, "c": 10.843}, "sites": [["Li", "2a", 0, 0, 0], ["Li", "2c", 0, 0.5, 0.25], ["Gd", "2b", 0, 0, 0.5], ["Y", "2d", 0, 0.5, 0.75], ["F", "8g", 0.1587, 0.2795, 0.9179], ["F", "8g", 0.1653, 0.7795, 0.3292]], "relaxed_in": "r²SCAN", "starting_structure": "a calculated one from the Alexandria database"}, "ground_state": {"method": "r²SCAN", "program": "dft", "energy_above_hull_meV_per_atom": 2, "magnetic_order": "ferromagnetic", "kind_of_order_is_decided_in_this_method": false}, "notes_on_the_results": {"notes": ["No hyperfine field is given, since in our tests at Eu and Gd its contact part was 3 to 8 times the whole measured field.", "The remaining notes are on the crystal's structure and ground state.", "The magnetic order is undecided, since the lowest states are too close to rank with confidence."]}, "run_times": {"this_property": ["r²SCAN single point with electric field gradients (12 atoms, 256 k-points, spin-polarised): 99 s on 4 vCPUs (Intel Xeon)."]}}